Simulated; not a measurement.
{"material": "Co(0001) on BaO(110) (rock salt structure)", "family": "metal films on oxides and halides", "design": {"metal": "Co(0001)", "substrate": "BaO(110)"}, "interface": "Co(0001) on BaO(110) (rock salt structure)", "metal_structure": "hcp", "model": "A clean film on a clean face, at 0 K. It is strained to a common cell with at least six of its atoms to a layer, and never to a smaller one or a multiple of that, even where the two lattices match, so it usually meets the face at many different sites. The work of adhesion is the work to part them, or twice the metal's surface energy if that is less. The contact angle follows from it by the Young–Dupré equation.", "method": "r²SCAN+rVV10 with PAW at 450 eV, in the DFT code. The learned potential PET-MAD searched for the face's reconstruction and the film's placing, and DFT relaxed the lowest that it found, with the ceramic's lower half held and the film's outer layers rigid. There is no dipole correction. Each material's crystal and surface energy, and an insulator's band edges, were calculated once beforehand, and aren't among this design's timed runs.", "check_against_measurements": {"summary": "The work of adhesion was compared with published wetting, mostly read at second hand (Harding 1970, Ogino 1973, Li 1992, Gladkikh 2015, and others). Nearly all is of liquid drops, whose works were divided by 0.78, the median ratio of the liquids' measured tensions to the calculated surface energies. On 46 pairs, changes were 0.73 J/m² off, against 0.84 for predicting none, but changes of substrate alone were no better than predicting none, and Fe, Co and Ni on silica came out about 1 J/m² too low. So the least change is supported only for a change of metal. A single contact angle, fitted to all pairs, does better, at 0.60. Pairs that reacted in the laboratory were left out, though some are allowed here, such as Ti on MgO. The angle was not scored, and the height and the barrier are unchecked. Three pairs that were found later, on Y₂O₃ and BaTiO₃, were missed by 0.4 to 0.6 J/m², and leave those figures nearly as they are. Only 16 of the listed crystals were compared, so the rest are unchecked, as are films of Sb, Bi and compounds.", "properties": {"work of adhesion": {"bar": "missed, with an error in a change of 0.73 J/m² where at most 0.45 was allowed, and 73% of signs right where 80% were needed", "least_change_taken_as_resolved": "0.8 J/m²"}}, "failed": {"a work of adhesion's change between two substrates": "an error in a change of 0.68 J/m², against a bar of 0.45 and 0.60 for predicting no change"}}, "warnings": ["A barrier below about 1 eV may be no barrier at all, since r²SCAN's Fermi level stops near its own conduction edge, which lies up to 0.8 eV below HSE06's.", "The pair was screened for reactions by a potential with no spin, which can miss this metal's."], "work_of_adhesion_J_per_m2": 1.24, "work_to_part_J_per_m2": 1.24, "work_to_part_before_sides_relax_J_per_m2": 2.28, "work_to_part_by_PET_MAD_J_per_m2": 1.37, "given_back_as_sides_relax_J_per_m2": {"film": 0.42, "ceramic": 0.63}, "contact_angle_degrees": 121, "metal_surface_energy_J_per_m2": 2.55, "ceramic_surface_energy_mean_of_both_faces_J_per_m2": 1.03, "first_layer_above_highest_ceramic_atom_angstrom": 1.53, "first_layer_to_nearest_ceramic_atom": {"Co–Ba": {"least_angstrom": 2.77, "mean_angstrom": 3.2, "film_atoms": 16, "film_atoms_near_the_least": 7, "near_means_within_angstrom": 0.35}, "Co–O": {"least_angstrom": 1.91, "mean_angstrom": 2.84, "film_atoms": 16, "film_atoms_near_the_least": 7, "near_means_within_angstrom": 0.35}}, "in_the_top_angstrom_of_a_cell_of_the_bare_face": "1 Ba and 1 O", "area_angstrom2": 86.1, "film_principal_strains": [0.0394, -0.0157], "angle_as_laid_between_film_shortest_in_plane_bond_and_face_shortest_repeat_degrees": 15.8, "k_mesh": [4, 2, 1], "electron_barrier_with_HSE06_edges_eV": 0.24, "ceramic_HSE06_gap_on_its_mesh_eV": 3.27, "barrier_range_over_the_middle_atoms_eV": 0.78, "barrier_definition": "The bulk's HSE06 conduction edge, lined up on the electrostatic potential at the slab's middle atoms, less the slab's r²SCAN+rVV10 Fermi level. The range is the span of those atoms' line-ups. That span is between single sites of a thin, relaxed slab, and isn't the mean's error. In 173 test designs the innermost atoms alone moved the mean by at most about 0.25 eV.", "bulk_HSE06_and_r2SCAN_edges_seconds_on_16_CPUs": 16, "structure_relaxed_by_PET_MAD": {"cell_angstrom": [[3.902, 5.518, 0.0], [-11.705, 5.518, 0.0], [0.0, 0.0, 26.756]], "elements": ["Ba", "Ba", "Ba", "Ba", "O", "O", "O", "O", "Ba", "Ba", "Ba", "Ba", "O", "O", "O", "O", "Ba", "Ba", "Ba", "Ba", "O", "O", "O", "O", "Ba", "Ba", "Ba", "Ba", "O", "O", "O", "O", "Ba", "Ba", "Ba", "Ba", "O", "O", "O", "O", "Co", "Co", "Co", "Co", "Co", "Co", "Co", "Co", "Co", "Co", "Co", "Co", "Co", "Co", "Co", "Co", "Co", "Co", "Co", "Co", "Co", "Co", "Co", "Co", "Co", "Co", "Co", "Co", "Co", "Co", "Co", "Co", "Co", "Co", "Co", "Co", "Co", "Co", "Co", "Co", "Co", "Co", "Co", "Co", "Co", "Co", "Co", "Co", "Co", "Co", "Co", "Co", "Co", "Co", "Co", "Co", "Co", "Co", "Co", "Co", "Co", "Co", "Co", "Co"], "positions_angstrom": [[-5.854, 8.338, 5.5], [-5.854, 2.82, 5.5], [1.949, 2.82, 5.5], [-1.952, 2.82, 5.5], [-5.854, 5.201, 5.7], [-1.952, 5.201, 5.7], [-9.756, 5.201, 5.7], [1.949, 5.201, 5.7], [-7.805, 5.526, 7.325], [-3.903, 5.526, 7.325], [-0.001, 0.008, 7.325], [-0.001, 5.526, 7.325], [-7.805, 8.262, 7.235], [-3.903, 8.262, 7.235], [-0.002, 2.745, 7.235], [-3.903, 2.745, 7.235], [-5.852, 8.277, 9.32], [-5.852, 2.759, 9.32], [1.951, 2.759, 9.32], [-1.951, 2.759, 9.32], [-5.852, 5.518, 9.32], [-1.951, 5.518, 9.32], [-9.754, 5.518, 9.32], [1.951, 5.518, 9.32], [-7.932, 5.513, 11.148], [-3.813, 5.533, 11.201], [-0.137, -0.004, 11.453], [0.087, 5.534, 11.438], [-7.813, 8.232, 11.174], [-3.904, 8.28, 11.151], [-0.006, 2.752, 11.202], [-3.893, 2.81, 11.183], [-5.851, 8.316, 12.982], [-5.848, 2.757, 12.97], [1.95, 2.574, 13.028], [-1.956, 2.954, 13.026], [-5.318, 5.376, 14.06], [-1.844, 5.653, 13.138], [-9.889, 5.417, 13.113], [1.875, 5.521, 13.65], [-7.58, 14.969, 15.474], [-8.189, 12.613, 15.487], [-5.012, 15.803, 15.21], [-9.301, 16.73, 15.057], [-9.971, 14.287, 15.622], [-6.776, 17.356, 15.206], [-11.704, 15.995, 15.3], [-12.351, 13.558, 15.542], [-13.376, 17.729, 15.428], [-14.099, 15.424, 15.412], [-10.977, 18.492, 15.539], [-15.135, 19.49, 15.516], [-15.811, 17.151, 15.459], [-12.562, 20.224, 15.52], [-17.527, 18.802, 15.635], [-18.109, 16.434, 15.02], [-7.86, 16.477, 17.244], [-8.499, 14.038, 17.364], [-5.415, 17.128, 17.298], [-9.54, 18.134, 17.34], [-10.257, 15.82, 17.279], [-11.015, 13.274, 17.368], [-11.972, 17.471, 17.36], [-12.665, 15.079, 17.334], [-13.662, 19.213, 17.323], [-14.42, 16.798, 17.371], [-11.207, 19.92, 17.349], [-15.38, 20.991, 17.241], [-16.082, 18.521, 17.388], [-16.89, 16.123, 17.307], [-6.074, 14.818, 17.315], [-18.581, 17.77, 17.36], [-7.505, 15.058, 19.252], [-8.236, 12.644, 19.252], [-5.066, 15.748, 19.252], [-9.212, 16.782, 19.252], [-9.943, 14.368, 19.252], [-6.773, 17.472, 19.252], [-11.65, 16.093, 19.252], [-12.382, 13.679, 19.252], [-13.357, 17.817, 19.252], [-14.089, 15.403, 19.252], [-10.919, 18.507, 19.252], [-15.064, 19.541, 19.252], [-15.796, 17.127, 19.252], [-12.626, 20.231, 19.252], [-17.503, 18.852, 19.252], [-18.234, 16.438, 19.252], [-7.83, 16.438, 21.256], [-8.562, 14.024, 21.256], [-5.391, 17.127, 21.256], [-9.537, 18.162, 21.256], [-10.268, 15.748, 21.256], [-11.0, 13.334, 21.256], [-11.975, 17.472, 21.256], [-12.707, 15.058, 21.256], [-13.682, 19.196, 21.256], [-14.414, 16.782, 21.256], [-11.244, 19.886, 21.256], [-15.389, 20.921, 21.256], [-16.121, 18.507, 21.256], [-16.852, 16.093, 21.256], [-6.123, 14.713, 21.256], [-18.559, 17.817, 21.256]]}, "structure_relaxed_by_DFT": {"cell_angstrom": [[3.902, 5.518, 0.0], [-11.705, 5.518, 0.0], [0.0, 0.0, 26.756]], "elements": ["Ba", "Ba", "Ba", "Ba", "O", "O", "O", "O", "Ba", "Ba", "Ba", "Ba", "O", "O", "O", "O", "Ba", "Ba", "Ba", "Ba", "O", "O", "O", "O", "Ba", "Ba", "Ba", "Ba", "O", "O", "O", "O", "Ba", "Ba", "Ba", "Ba", "O", "O", "O", "O", "Co", "Co", "Co", "Co", "Co", "Co", "Co", "Co", "Co", "Co", "Co", "Co", "Co", "Co", "Co", "Co", "Co", "Co", "Co", "Co", "Co", "Co", "Co", "Co", "Co", "Co", "Co", "Co", "Co", "Co", "Co", "Co", "Co", "Co", "Co", "Co", "Co", "Co", "Co", "Co", "Co", "Co", "Co", "Co", "Co", "Co", "Co", "Co", "Co", "Co", "Co", "Co", "Co", "Co", "Co", "Co", "Co", "Co", "Co", "Co", "Co", "Co", "Co", "Co"], "positions_angstrom": [[-5.854, 8.338, 5.5], [-5.854, 2.82, 5.5], [1.949, 2.82, 5.5], [-1.952, 2.82, 5.5], [-5.854, 5.201, 5.7], [-1.952, 5.201, 5.7], [-9.756, 5.201, 5.7], [1.949, 5.201, 5.7], [-7.805, 5.526, 7.325], [-3.903, 5.526, 7.325], [-0.001, 0.008, 7.325], [-0.001, 5.526, 7.325], [-7.805, 8.262, 7.235], [-3.903, 8.262, 7.235], [-0.002, 2.745, 7.235], [-3.903, 2.745, 7.235], [-5.852, 8.277, 9.32], [-5.852, 2.759, 9.32], [1.951, 2.759, 9.32], [-1.951, 2.759, 9.32], [-5.852, 5.518, 9.32], [-1.951, 5.518, 9.32], [-9.754, 5.518, 9.32], [1.951, 5.518, 9.32], [-7.899, 5.51, 11.185], [-3.825, 5.539, 11.295], [-0.1, -0.026, 11.352], [0.058, 5.534, 11.318], [-7.799, 8.216, 11.186], [-3.884, 8.288, 11.182], [0.004, 2.744, 11.171], [-3.864, 2.806, 11.187], [-5.844, 8.313, 12.975], [-5.791, 2.815, 12.993], [1.926, 2.683, 12.982], [-1.91, 2.782, 12.996], [-5.352, 5.343, 13.98], [-1.847, 5.593, 13.032], [-9.848, 5.456, 13.002], [1.883, 5.501, 13.509], [-7.625, 15.022, 15.644], [-8.108, 12.611, 15.645], [-4.993, 15.81, 15.273], [-9.383, 16.714, 14.918], [-10.028, 14.309, 15.737], [-6.792, 17.316, 15.345], [-11.752, 15.958, 15.385], [-12.337, 13.474, 15.713], [-13.36, 17.756, 15.552], [-14.157, 15.445, 15.531], [-10.936, 18.459, 15.712], [-15.094, 19.572, 15.663], [-15.855, 17.173, 15.63], [-12.612, 20.216, 15.705], [-17.479, 18.924, 15.737], [-18.114, 16.468, 14.934], [-7.857, 16.545, 17.421], [-8.525, 14.099, 17.582], [-5.412, 17.207, 17.438], [-9.554, 18.179, 17.572], [-10.24, 15.864, 17.46], [-10.981, 13.368, 17.608], [-12.018, 17.475, 17.521], [-12.69, 15.103, 17.472], [-13.664, 19.236, 17.562], [-14.417, 16.828, 17.508], [-11.194, 19.961, 17.571], [-15.348, 21.082, 17.416], [-16.07, 18.609, 17.592], [-16.864, 16.176, 17.505], [-6.069, 14.885, 17.512], [-18.509, 17.883, 17.556], [-7.527, 15.046, 19.552], [-8.258, 12.632, 19.552], [-5.088, 15.736, 19.552], [-9.234, 16.77, 19.552], [-9.965, 14.356, 19.552], [-6.795, 17.46, 19.552], [-11.672, 16.081, 19.552], [-12.404, 13.667, 19.552], [-13.379, 17.805, 19.552], [-14.111, 15.391, 19.552], [-10.941, 18.495, 19.552], [-15.086, 19.529, 19.552], [-15.818, 17.115, 19.552], [-12.648, 20.219, 19.552], [-17.525, 18.84, 19.552], [-18.256, 16.426, 19.552], [-7.852, 16.426, 21.556], [-8.584, 14.012, 21.556], [-5.413, 17.115, 21.556], [-9.559, 18.15, 21.556], [-10.29, 15.736, 21.556], [-11.022, 13.322, 21.556], [-11.997, 17.46, 21.556], [-12.729, 15.046, 21.556], [-13.704, 19.184, 21.556], [-14.436, 16.77, 21.556], [-11.266, 19.874, 21.556], [-15.411, 20.909, 21.556], [-16.143, 18.495, 21.556], [-16.874, 16.081, 21.556], [-6.145, 14.701, 21.556], [-18.581, 17.805, 21.556]]}, "notes_on_the_results": {"warnings": ["The ceramic's top, from which the height is taken, is at its highest O, and 0.84 Å above the bare face's. Of the atoms in its outer 1 Å, 2 of 4 O have risen by 0.57 to 1.04 Å and 4 of 4 Ba have sunk by 0.14 to 0.16 Å. The rest have kept their heights within 0.1 Å."]}, "run_times": ["search of a film's placings with PET-MAD (104 atoms): 83 s on 16 vCPUs (AMD EPYC).", "r²SCAN+rVV10 relaxation of a slab (104 atoms): 627 s on 60 vCPUs (Intel Xeon).", "r²SCAN+rVV10 relaxation of a slab, 4 runs (40 to 64 atoms): 16 to 3,418 s each on 16 vCPUs (AMD EPYC).", "r²SCAN+rVV10 levels of a slab (104 atoms): 97 s on 60 vCPUs (AMD EPYC)."]}